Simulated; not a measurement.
{"formula": "Na3Li(SO4)2·6H2O", "space_group": "R3c", "property": "relaxed structure and ground state", "method": {"name": "LAK", "program": "VASP 6.6.1", "in_general": "The crystal is relaxed with density functional theory in VASP, a plane-wave PAW code, using LAK, a meta-GGA functional, with spin. DFT starts from a learned potential's guess (PET-MAD or PET-OMat) where that lies near the starting structure, and from the starting structure too where the guess goes far. A few collinear magnetic orders are tried wherever a moment survives, and the relaxation keeps the starting symmetry unless such an order lowers it. All this is at 0 K, for perfectly ordered crystals, without zero-point energy, spin–orbit coupling, a Hubbard U or long-range dispersion forces. VASP gives the energies, forces and stresses, and our own optimiser moves the atoms and the cell, with the stress corrected for the finite cutoff."}, "values": {"volume_Å3_per_atom": 9.29, "density_g_per_cm3": 2.1, "formation_energy_eV_per_atom": -1.489, "band_gap_eV": 5.68, "least_direct_gap_eV": 5.68, "magnetic_order": "none"}, "structure": {"cell": {"a": 8.318, "c": 29.77}, "sites": [["Na", "18b", 0.0318, 0.2619, 0], ["Li", "6a", 0, 0, 0.262], ["H", "18b", 0.0052, 0.333, 0.8743], ["H", "18b", 0.0378, 0.4403, 0.4608], ["H", "18b", 0.0965, 0.342, 0.4255], ["H", "18b", 0.149, 0.4565, 0.24], ["S", "6a", 0, 0, 0.1505], ["S", "6a", 0, 0, 0.3978], ["O", "6a", 0, 0, 0.1994], ["O", "6a", 0, 0, 0.4476], ["O", "18b", 0.0591, 0.1899, 0.3808], ["O", "18b", 0.1238, 0.4266, 0.2081], ["O", "18b", 0.1432, 0.4283, 0.4509], ["O", "18b", 0.1806, 0.4872, 0.2996]], "relaxed_in": "LAK", "starting_structure": "a calculated one from the Open Quantum Materials Database", "before_relaxation": {"space_group": "R3c", "cell": {"a": 8.251, "c": 29.656}, "sites": [["Na", "18b", 0.03, 0.2608, 0], ["Li", "6a", 0, 0, 0.2619], ["H", "18b", 0.0055, 0.3261, 0.8746], ["H", "18b", 0.0327, 0.4371, 0.4593], ["H", "18b", 0.0995, 0.3383, 0.4242], ["H", "18b", 0.1503, 0.4543, 0.2407], ["S", "6a", 0, 0, 0.1489], ["S", "6a", 0, 0, 0.3978], ["O", "6a", 0, 0, 0.198], ["O", "6a", 0, 0, 0.4479], ["O", "18b", 0.0655, 0.1936, 0.3806], ["O", "18b", 0.121, 0.4247, 0.2082], ["O", "18b", 0.1422, 0.4257, 0.4503], ["O", "18b", 0.1828, 0.4827, 0.2978]]}}, "notes_on_the_results": {"notes": ["Relaxed Na₃Li(SO₄)₂·6H₂O: space group R3c, 64 atoms in the primitive cell, 9.29 Å³ per atom, 2.10 g/cm³", "Neighbours: Na has 6 O at 2.31 to 2.58 Å [NaO₆ octahedron, uneven bonds, angles 79 to 104°]. Li has 4 O (1 at 1.87 and 3 at 1.93 Å) [LiO₄ tetrahedron]. H1, H2, H3 and H4 have 1 O at 0.97 to 0.98 Å, and face 1 O at 1.75 to 1.95 Å (O–H···O 160 to 174°). S1 and S2 have 4 O at 1.46 to 1.49 Å. O1 has 1 S at 1.46 Å and 1 Li at 1.87 Å. O2 has 1 S at 1.48 Å and 3 Na at 2.58 Å. O3 and O6 have 1 S at 1.49 Å and 1 Na at 2.31 to 2.44 Å. O4 has 2 H at 0.97 and 0.98 Å (104° apart) and 2 Na at 2.32 and 2.34 Å (Na–O–Na 100°). O5 has 2 H at 0.98 Å (105° apart), 1 Li at 1.93 Å and 1 Na at 2.36 Å. The shortest Na–Na distance is 3.57 Å and Na–Li 3.70 Å.", "Formation energy: −1.489 eV per atom, from bcc Na (space group Im-3m), bcc Li (space group Im-3m), H₂ molecules, orthorhombic S₈ (space group Fddd) and O₂ molecules.", "Magnetism: no moments survive from a start with parallel spins.", "Band gap (LAK): 5.68 eV, direct, at Γ."]}, "run_times": {"this_calculation": ["The learned potential PET-MAD, first guess at the structure, which DFT may not use (64 atoms): 16 s on 4 vCPUs (Intel Xeon).", "VASP, LAK single point, 2 runs (64 atoms): 9.4 min (16 k-points, spin-polarised, light settings) and 14 min (36 k-points) on 16 vCPUs (AMD EPYC).", "The learned potential PET-OMat, finite-difference Hessian to precondition DFT's relaxation (64 atoms): 19 s on 4 vCPUs (Intel Xeon).", "VASP, LAK relaxation (64 atoms, 16 k-points, 5 steps): 24 min on 16 vCPUs (AMD EPYC).", "VASP, LAK single point with band energies, 2 runs (64 atoms, 25 k-points): 10 min (bands at 4 k-points) and 19 min (bands at 30 k-points) on 16 vCPUs.", "Together these used 21 vCPU-hours."]}}